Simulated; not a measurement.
{"formula": "Tl2YNpO8", "space_group": "Cmmm", "property": "spin–orbit splittings at the band edges", "method": {"name": "r²SCAN with spin–orbit coupling", "program": "dft", "known_error": "In our tests on 11 semiconductors with no atom heavier than tellurium, r²SCAN's split-off energies were typically 5% under the measured ones (in Carrier and Wei, arXiv:cond-mat/0403409), while its gaps are usually too narrow, and its spin splittings have had only one test against measurement (Sakano et al., arXiv:1205.3005)."}, "notes": ["The bands, and so the gap, were made self-consistent with spin–orbit coupling, with no atom moved.", "The crystal has an inversion, which with time reversal keeps every level twofold, so no band's spins are split.", "Coordinates of k are in the reciprocal axes of the conventional cell.", "The remaining notes are on the crystal's structure and ground state.", "Where empty 5f levels set the gap, that in r²SCAN can be far narrower than a hybrid functional's, and we haven't tested it against measurement.", "With spin–orbit coupling a gap in r²SCAN is usually too narrow, so it needn't be nearer the real one than the gap without."], "values": {"r²SCAN_gap_without_the_coupling_eV": 0.72, "r²SCAN_gap_with_the_coupling_eV": 0.55, "valence_top_at": "near k = (0.47, 0, 0)", "conduction_bottom_at": "zone-boundary point k = (0, 0, 0.5)", "valence_spin_splitting_meV": 0, "valence_spin_splitting_coefficient_α_eV_Å": 0, "conduction_spin_splitting_meV": 0, "conduction_spin_splitting_coefficient_α_eV_Å": 0}, "structure": {"cell": {"a": 7.13, "b": 7.404, "c": 6.796}, "sites": [["Tl", "4k", 0, 0, 0.2468], ["Y", "2b", 0.5, 0, 0], ["Np", "2c", 0.5, 0, 0.5], ["O", "4g", 0.1948, 0, 0], ["O", "4h", 0.2024, 0, 0.5], ["O", "8n", 0, 0.3263, 0.2809]], "relaxed_in": "r²SCAN", "starting_structure": "a calculated one from the Alexandria database"}, "ground_state": {"method": "r²SCAN", "program": "dft", "energy_above_hull_meV_per_atom": 76, "magnetic_order": "none"}, "notes_on_the_results": {"notes": ["Without the coupling, neither edge is a threefold level that lies clear of the other bands, so no split-off energy is given."]}, "run_times": {"this_property": ["r²SCAN+SOC single point with band energies (12 atoms, 96 k-points, with a search for the band edges over many further k-points): 3.0 min on 16 vCPUs (Intel Xeon)."]}}